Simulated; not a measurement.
{"fragment": "Ta(HCl)N", "formula": "TaHNCl", "face": "ε-TaN(10-11)", "about": "Part of a network of reactions for the thermal atomic layer deposition of TaN on itself. The slab was cut from the crystal at rev-vdW-DF2's lattice (a = 5.210, c = 2.913 Å), and is 9.2 Å thick, with its lowest 58% of atoms held and N outermost. In rev-vdW-DF2 it had the lowest surface energy of 12 endings with the film's own formula, of 4 low-index faces that aren't polar, each in its smallest cell. In rev-vdW-DF2's tests of this slab with Cl, CO and an adatom, a finer k-mesh than the energies' moved an energy of adsorption by up to 0.02 eV (0.7%), a wider cell (where the site was the same) by 0.006 eV (0.3%), and more held layers by 0.03 eV (1.1%), where the percentages are of those energies' mean size. Vibrations are taken on a rigid slab, so by the reduced mass the stretch of a bond to one of its N, other than H's, can be a quarter or more too low. The film is taken to be this form of the crystal, though it may grow in another, or be amorphous.", "method": "Plane-wave PAW DFT. rev-vdW-DF2 made the structures and vibrations, from starts that learned potentials proposed, and r²SCAN+rVV10, optB88-vdW and RPBE are single points on those structures. optB88-vdW is close kin to rev-vdW-DF2, so their agreement shows little, and RPBE has no dispersion, so it binds large fragments too weakly. A star marks what is adsorbed. Each fragment is alone in its cell on a clean face, where a film that grows is crowded and rough. Energies are electronic, with no zero-point energy unless they say so. The slab is Ta48N48, with its lowest 56 atoms held, in a cell of 1.12 nm² by 27.5 Å, with a dipole correction. Its k-mesh is 2×2 shifted for structures and 3×3 shifted for energies, which are extrapolated from a Gaussian smearing of 0.2 eV. Each energy had a search for lower electronic states. rev-vdW-DF2's also tested for a magnet, and the other methods have spin only where it found one. Free molecules and solids were relaxed in rev-vdW-DF2 too, in cells and meshes of their own, and each method has one cutoff for them and the slab. Atoms count as bonded within 1.22 times the sum of their covalent radii plus 0.1 Å, and hollows of different stacking aren't told apart. Wavenumbers are with the slab held still, so by the reduced mass the stretch of a bond to one of its atoms is too low, by up to about half where that atom is much the lighter.", "search": "The learned potential PET-MAD relaxed 112 starts, which were made by docking it at random sites. It then tried 64 changes to the lowest. Another learned potential relaxed 144 more starts. DFT relaxed 4 of the proposed structures.", "known_errors": ["Against 9 binding energies of H, O and small molecules on Ru, Rh and Ir, derived from measurements, the mean absolute error was 0.33 eV (29% of the mean size) in rev-vdW-DF2, 0.49 (43%) in r²SCAN+rVV10, 0.33 (29%) in optB88-vdW and 0.29 (25%) in RPBE. In rev-vdW-DF2, all of them were too strong. RPBE's error is mostly that of NH₃ and two alkanes, which it binds too weakly or not at all. In rev-vdW-DF2, 7 differences between them of over 0.2 eV (0.61 on average) were 25% off, and 100% had the right sign. So rev-vdW-DF2 missed our pass mark (0.2 eV and 25%, with differences under 50% off and 85% right in sign). Trends between faces are barely tested. No measured case had a halogen, a precursor or a large ligand, or was on Mo or a compound.", "In all 26 whole reactions that were checked against tabulated enthalpies (of metal halides, carbonyls and RuO₄), all four methods put the way from the gaseous precursor to the film too far uphill, by a mean 1.6 to 1.9 eV a molecule (47% to 57% of the mean size). Their spread doesn't show this error, and how it's shared among the steps is unknown.", "A random 75 early fragments were searched again, about three times as hard and from another seed. In rev-vdW-DF2 that found a state over 0.1 eV lower (3% of a mean formation energy) in 6 of them, by at most 0.8 eV. The larger ones among them had had about 50 to 65 starts on PET-MAD, where later ones have 112."], "first_starts_that_became_something_else_on_PET-MAD": {"TaNCl* + H*": 72, "TaHNCl*": 16, "Ta(NH)Cl*": 14, "Ta(NH)* + Cl*": 2, "others": 1}, "formation_energy_eV": {"reaction": "Ta(solid) + HCl(g) + NH3(g) → Ta(HCl)N* + 1.5 H2(g)", "rev-vdW-DF2": -0.94, "r²SCAN+rVV10": -0.98, "optB88-vdW": -1.16, "RPBE": -0.17, "range": "0.99 eV, 122% of their mean size (0.22 eV without RPBE)", "signs": "agree"}, "in_rev-vdW-DF2": {"bonded": "Ta to 1 N and 4 Ta; N to 2 Ta", "bonds_to_the_slab_Å": {"Ta1–N(s)": [2.16], "Ta1–Ta(s)": [2.67, 2.89, 3.13, 3.14], "N4–Ta(s)": [2.07, 2.21]}, "own_bonds_Å": {"Ta1–Cl2": 2.7, "Cl2–H3": 1.3, "Ta1–N4": 1.89}, "bader_charge_e": -0.51, "bader_charges_e": {"Ta1": 0.96, "Cl2": -0.29, "H3": 0.29, "N4": -1.47}, "work_function_eV": {"clean": 4.28, "with_it": 3.5}, "d_band_centre_of_the_bonded_atoms_when_clean_eV": 0.9, "largest_move_of_a_slab_atom_Å": 0.24, "wavenumbers_cm-1": "32 59 99 117 154 172 249 324 475 505 738 2696", "poses_and_their_eV_above_it_on_the_structures_mesh": [["Ta to 1 N and 4 Ta; N to 2 Ta", 0.0], ["Ta to 2 N and 4 Ta; N to 2 Ta", 0.23], ["Ta to 1 N and 3 Ta; N to 2 Ta", 0.69]], "structure_Å": "Ta1 0.00 0.00 1.18; Cl2 2.30 0.06 2.59; H3 2.15 1.07 3.41; N4 -1.35 1.28 0.85; Ta(s) 0.93 0.17 -1.32; Ta(s) -2.52 0.21 -0.69; Ta(s) -0.47 2.64 -0.44; Ta(s) -0.46 -2.30 -0.50; N(s) 1.31 -1.38 0.14"}, "doubts": ["Some of these results are doubtful; see the notes after them."], "notes_on_the_results": {"doubts": ["In DFT 1 of its 4 starts didn't stay whole, and the lowest of those became TaNCl* + H*, so this minimum may be a high and short-lived one, whose energy is no guide to how strongly the face binds it."]}, "run_times": ["a search for a fragment's poses with the learned potential PET-MAD (100 atoms): 781 s on 16 vCPUs (Intel Xeon).", "relaxations with a learned potential, and not DFT (100 atoms): 13 s on one shared H100.", "rev-vdW-DF2 relaxation of a slab, 5 runs (96 to 100 atoms): 72 to 839 s each on 16 vCPUs (AMD EPYC, Intel Xeon).", "rev-vdW-DF2 single point on a slab, with a search for lower electronic states, 3 runs (96 to 100 atoms): 88 to 1,248 s each on 16 vCPUs (AMD EPYC, Intel Xeon).", "r²SCAN+rVV10 single point on a slab, with a search for lower electronic states, 2 runs (96 to 100 atoms): 280 to 354 s each on 16 vCPUs (AMD EPYC, Intel Xeon).", "optB88-vdW single point on a slab, with a search for lower electronic states, 2 runs (96 to 100 atoms): 127 to 142 s each on 16 vCPUs (Intel Xeon).", "RPBE single point on a slab, with a search for lower electronic states, 2 runs (96 to 100 atoms): 103 to 154 s each on 16 vCPUs (Intel Xeon).", "rev-vdW-DF2 force constants of an adsorbate by finite differences in the DFT code (100 atoms): 568 s on 16 vCPUs (AMD EPYC)."]}